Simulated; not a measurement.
{"formula": "K2Pb3(CO3)3F2", "space_group": "P6_3/mmc", "property": "effective masses", "method": {"name": "r²SCAN+rVV10 without spin–orbit coupling or phonons, as the bare bands' conductivity masses, averaged over each edge's carriers at 300 K", "program": "The DFT code and BoltzTraP2 26.3.1", "known_error": "Without spin–orbit coupling, masses in compounds of Tl, Pb, Bi, Po or At can be far off, and in our tests on two lead chalcogenides were about four times the measured ones or more."}, "notes": ["A carrier's mass is the harmonic mean over directions.", "The distance to the next band is the least at one k-point, among the states within 0.1 eV of the edge.", "Spin–orbit coupling on its heavy atoms can change the masses markedly.", "Coordinates of k are in the reciprocal axes of the conventional cell.", "The remaining notes are on the crystal's structure and ground state.", "The gap in r²SCAN+rVV10 is typically 20 to 30% too narrow, by our tests.", "With spin–orbit coupling a gap in r²SCAN+rVV10 is usually too narrow, so it needn't be nearer the real one than the gap without."], "caution": "The crystal's structure or ground state is in some doubt; see the notes after the results.", "values": {"electron_mass_mₑ": 0.6, "electron_masses_by_direction_mₑ": {"in the ab plane": 0.89, "along c": 0.37}, "electron_density_of_states_mass_mₑ": 0.65, "effective_density_of_conduction_states_at_300_K_per_cm3": 1.3e+19, "conduction_bottom_at": "Γ", "distance_to_the_next_conduction_band_eV": 0.24, "hole_mass_mₑ": 1.5, "hole_masses_by_direction_mₑ": {"in the ab plane": 1.1, "along c": 5.0}, "hole_density_of_states_mass_mₑ": 4.4, "effective_density_of_valence_states_at_300_K_per_cm3": 2.3e+20, "valence_top_at": "near k = (0.34, 0.3, 0)", "distance_to_the_next_valence_band_eV": 0.0}, "structure": {"cell": {"a": 5.272, "c": 23.001}, "sites": [["K", "4f", "1/3", "2/3", 0.6533], ["Pb", "2c", "1/3", "2/3", 0.25], ["Pb", "4f", "1/3", "2/3", 0.0463], ["C", "2b", 0, 0, 0.25], ["C", "4e", 0, 0, 0.0649], ["O", "6h", 0.8589, 0.7178, 0.25], ["O", "12k", 0.1411, 0.2822, 0.5646], ["F", "4f", "1/3", "2/3", 0.1451]], "relaxed_in": "r²SCAN+rVV10", "starting_structure": "a measured one from the Crystallography Open Database"}, "ground_state": {"method": "r²SCAN+rVV10", "program": "dft", "energy_above_hull_meV_per_atom": 2, "magnetic_order": "none"}, "notes_on_the_results": {"notes": ["The remaining notes are on the crystal's structure and ground state.", "The ground state's band edges weren't searched for again with spin–orbit coupling, so its gap with that may be too wide."]}, "run_times": {"this_property": ["r²SCAN+rVV10 single point with band energies, 6 runs (38 atoms, 25 k-points): from 10 s (bands at 20 k-points) to 62 s (bands at 320 k-points) on 16 vCPUs (AMD EPYC), summing to 3.6 min.", "r²SCAN+rVV10 single point with band energies (38 atoms, 25 k-points, bands at 1 k-point): 17 s on 4 vCPUs (AMD EPYC).", "BoltzTraP2, band interpolation and Boltzmann transport (38 atoms, 8 bands, 415 irreducible k-points): 11 s on 4 vCPUs (AMD EPYC).", "Together these used 59 vCPU-minutes."]}}